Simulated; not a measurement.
{"formula": "CuCmO2", "space_group": "R-3m", "property": "relaxed structure and formation energy", "method": {"name": "r²SCAN", "program": "dft", "known_error": "On compounds of Pa to Cm in our tests, with or without rVV10, it missed over 50 measured formation enthalpies by 0.07 to 0.08 eV per atom and 147 volumes by 2.2% on average."}, "notes": ["DFT took every step of the relaxation. No distortion of lower symmetry was looked for, except any that an order of spins or orbitals brings, so the crystal may be unstable against one.", "The values with spin–orbit coupling rest on a further run, with no atom moved and the spins started along c. All the others leave it out. With Pa to Cm we haven't tested the coupling's effect on the formation energy against measurement, and it can differ much between functionals and between programs.", "The hull is built from a list of measured and predicted phases of these elements, in the same method. Most of those were relaxed by a learned potential and then loosely by DFT, which in a few left the potential's cell as it was.", "In our tests the cohesive energies of 22 transition metals missed by 0.4 eV per atom on average, and a compound carries its elements' errors in proportion.", "In our tests the cohesive energies of Th to Cm missed by up to 1 eV per atom.", "The density takes Cm's mass number as 247.", "The formation energy is relative to fcc Cu, antiferromagnetic distorted double hcp Cm and O₂ molecules.", "Nearly all the compounds of Cm from which the hull is built are copies of like elements' compounds, so a missing competing phase is likelier than usual.", "r²SCAN binds monovalent Cu in oxides too weakly against divalent Cu and the metal, by about 0.1 eV for each Cu atom in our test against measurement. So it makes Cu₂O unstable against CuO and Cu, though the real one is stable.", "Curium has no stable isotope, so this crystal is radioactive.", "A non-collinear magnetic order, of which none was calculated, may be lower.", "Its gap is called direct or indirect in the zone of the magnetic cell, which is 4 times as large as the crystal's primitive cell and folds its bands.", "The gap in r²SCAN is typically 20 to 30% too narrow, by our tests.", "With spin–orbit coupling a gap in r²SCAN is usually too narrow, so it needn't be nearer the real one than the gap without.", "r²SCAN can choose the wrong magnetic order, or give one to a crystal that really has none."], "structure": {"cell": {"a": 3.696, "c": 17.047}, "sites": [["Cu", "3a", 0, 0, 0], ["Cm", "3b", 0, 0, 0.5], ["O", "6c", 0, 0, 0.1056]], "relaxed_in": "r²SCAN", "before_relaxation": {"source": "a guess, made by putting other elements into another crystal's structure, with its cell estimated from like compounds, by learned potentials and a fit to DFT's volumes", "space_group": "R-3m", "cell": {"a": 3.688, "c": 16.93}, "sites": [["Cu", "3a", 0, 0, 0], ["Cm", "3b", 0, 0, 0.5], ["O", "6c", 0, 0, 0.1063]]}}, "values": {"formation_energy_eV_per_atom": -2.347, "energy_above_hull_meV_per_atom": 44, "cohesive_energy_eV_per_atom": 5.69, "band_gap_eV": 2.46, "gap_is_direct": false, "least_direct_gap_eV": 2.57, "density_g_per_cm3": 8.46, "volume_Å3_per_atom": 16.8, "magnetic_order": "antiferromagnetic", "kind_of_order_is_decided_in_this_method": true, "net_moment_μB_per_formula_unit": 0.0, "formation_energy_with_spin_orbit_eV_per_atom": -2.329, "band_gap_with_spin_orbit_eV": 2.21, "dimensions_of_bonding": 3, "is_polar": false, "nearest_neighbours_Å": {"Cu–O": 1.8, "Cm–O": 2.37}, "neighbours": {"Cu": "2 O at 1.80 Å (180° apart)", "Cm": "6 O at 2.37 Å [CmO₆ octahedron, angles 78 to 102°]", "O": "1 Cu at 1.80 Å and 3 Cm at 2.37 Å"}, "shortest_distances_of_other_pairs_Å": {"Cu–Cm": 3.55, "Cu–Cu": 3.7, "Cm–Cm": 3.7}, "lowest_mixture_of_other_formulas": [{"formula": "CuCm2O4", "space_group": "I4/mmm", "share_of_atoms": 0.875, "formation_energy_eV_per_atom": -2.732, "structure_is_by_analogy": true}, {"formula": "Cu", "share_of_atoms": 0.125}], "energy_above_that_mixture_meV_per_atom": 44}, "notes_on_the_results": {"notes": ["Through its 6 O, Cm shares edges with 6 Cm. That count leaves out Cu.", "Another structure of this formula, one built by analogy in space group P6_3/mmc, lies 1 meV per atom below the crystal, which counts as a tie, and has nearly the same volume.", "The relaxed crystal is itself among the listed phases, one built by analogy with a form of SmCuO₂."]}, "run_times": {"relaxation_and_ground_state": ["r²SCAN single point, 9 runs (spin-polarised): from 9 s (4 atoms, 196 k-points, light settings) to 53 s (8 atoms, 100 k-points, light settings) on 4 vCPUs (Intel Xeon), summing to 3.4 min.", "r²SCAN single point, 4 runs (spin-polarised): from 10 s (16 atoms, 64 k-points, light settings) to 47 s (16 atoms, 216 k-points) on 16 vCPUs, summing to 1.9 min.", "r²SCAN relaxation (4 atoms, 196 k-points, spin-polarised, 6 steps): 51 s on 4 vCPUs (Intel Xeon).", "r²SCAN relaxation, 2 runs (spin-polarised): 3.0 min (16 atoms, 216 k-points, 5 steps) and 4.2 min (8 atoms, 432 k-points, 6 steps) on 16 vCPUs (Intel Xeon).", "r²SCAN single point with band energies, 3 runs (16 atoms, 216 k-points, spin-polarised): from 29 s (bands at 10 k-points) to 2.2 min (bands at 36 k-points) on 16 vCPUs, summing to 4.0 min.", "r²SCAN single point with band energies (16 atoms, 24 k-points, bands at 11 k-points, spin-polarised): 43 s on 4 vCPUs (Intel Xeon).", "r²SCAN+SOC single point with band energies, 2 runs (16 atoms, 24 k-points): 1.7 min (bands at 11 k-points) and 17 min (with a search for the band edges over many further k-points) on 16 vCPUs.", "Together these used 8.9 vCPU-hours."]}}